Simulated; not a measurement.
{"formula": "C3H4KN3OS3", "space_group": "P-1", "property": "refractive index and optical absorption", "method": {"name": "r²SCAN+rVV10 by independent particles, moved to HSE06's gap, without excitons, local fields, phonons or spin–orbit coupling", "program": "dft", "known_error": "In our tests on 54 crystals with direct gaps over 1.2 eV, it missed the refractive index measured below the gap by 3% on average, while Abbe numbers were about a quarter too high, and absorption near the edge was often only half the measured."}, "notes": ["Local fields, which are strong in a molecule or a molecular ion, would lower the index most along its bonds, and can halve the birefringence, though they hardly changed a carbonate's.", "The onsets share the error of HSE06's gap. In our tests on 150 semiconductors to which it gave 1 to 4 eV, HSE06 missed the measured gap by 0.3 eV on average, and was up to about 1 eV too narrow in ionic ones.", "Coordinates of k are in the reciprocal axes of the conventional cell.", "The remaining notes are on the crystal's structure and ground state.", "The gap in r²SCAN+rVV10 is typically 20 to 30% too narrow, by our tests."], "structure": {"cell": {"a": 7.143, "b": 10.264, "c": 11.563, "alpha": 75.94, "beta": 81.53, "gamma": 88.87}, "sites": [["K", "2i", 0.2247, 0.3727, 0.4035], ["K", "2i", 0.2298, 0.5652, 0.0482], ["C", "2i", 0.0781, 0.2353, 0.0998], ["C", "2i", 0.1903, 0.0272, 0.0592], ["C", "2i", 0.2253, 0.027, 0.5206], ["C", "2i", 0.2599, 0.2396, 0.9164], ["C", "2i", 0.3266, 0.8146, 0.4825], ["C", "2i", 0.4056, 0.0252, 0.3381], ["O", "2i", 0.0563, 0.5906, 0.2891], ["O", "2i", 0.4793, 0.4132, 0.1694], ["N", "2i", 0.087, 0.098, 0.1301], ["N", "2i", 0.1626, 0.3059, 0.992], ["N", "2i", 0.2402, 0.8895, 0.5554], ["N", "2i", 0.2742, 0.1025, 0.9516], ["N", "2i", 0.3113, 0.0943, 0.412], ["N", "2i", 0.407, 0.8866, 0.3729], ["H", "2i", 0.0196, 0.0445, 0.2131], ["H", "2i", 0.0872, 0.682, 0.2891], ["H", "2i", 0.0748, 0.4044, 0.7261], ["H", "2i", 0.1759, 0.8385, 0.6397], ["H", "2i", 0.3503, 0.0519, 0.8934], ["H", "2i", 0.4301, 0.5397, 0.7996], ["H", "2i", 0.4802, 0.8342, 0.3156], ["H", "2i", 0.4943, 0.6832, 0.8074], ["S", "2i", 0.0433, 0.6865, 0.8004], ["S", "2i", 0.1036, 0.106, 0.6191], ["S", "2i", 0.2136, 0.8617, 0.1024], ["S", "2i", 0.3339, 0.6468, 0.5255], ["S", "2i", 0.3683, 0.3192, 0.7779], ["S", "2i", 0.4712, 0.8995, 0.7967]], "relaxed_in": "r²SCAN+rVV10", "starting_structure": "a measured one from the Crystallography Open Database"}, "values": {"refractive_index_at_long_wavelengths": 1.98, "electronic_permittivity": 3.91, "refractive_index_at_589_nm": 2.09, "refractive_index_at_589_nm_by_polarisation": {"at 26° from a": 1.68, "nearly perpendicular to the ac plane": 2.18, "at 34° from c": 2.35}, "birefringence_at_long_wavelengths": 0.529, "birefringence_at_589_nm": 0.669, "abbe_number": 11, "onset_of_direct_absorption_at_1_per_μm_eV": 3.37, "onset_above_band_gap_eV": 0.22, "onset_of_direct_absorption_at_10_per_μm_eV": 3.47, "direct_absorption_at_589_nm_per_μm": 0, "efficiency_of_an_ideal_solar_cell_0.5_μm_thick_by_direct_absorption_percent": 2.1}, "ground_state": {"method": "r²SCAN+rVV10", "program": "dft", "energy_above_hull_meV_per_atom": 79, "magnetic_order": "none"}, "notes_on_the_results": {"notes": ["Every transition is moved up by 0.66 eV, which makes the least direct gap 3.15 eV, as in HSE06. That is also its band gap.", "The transition across r²SCAN+rVV10's least direct gap, at the zone-boundary point k = (0.5, 0.5, 0.5), is forbidden or nearly so: its Kane energy 2|p|²/m is under 0.01 eV. The first transition at that point whose mean Kane energy is 1 eV or more lies 0.37 eV higher.", "Some polarisation reaches 1 per μm at 3.31 eV, and at 3.60 eV all of them do, a spread of 0.29 eV. The first polarisation lies at 32° from c and the last at 27° from a, 89° apart.", "Up to 10 eV, the mean ε₂, smoothed by 0.1 eV, has peaks of 6.4 at 4.7 eV and 2.7 at 7.6 eV.", "Sunlight (AM1.5G) offers 1.2 mA/cm² above the band gap of 3.15 eV, of which a film 500 nm thick on a mirror, with no reflection at its front, absorbs 0.8. With only the radiative loss of a perfect absorber with that gap, a film's efficiency would be 2.1%."]}, "run_times": {"this_property": ["HSE06 single point with band energies (60 atoms, 12 k-points, bands at 6 k-points): 38 s on 32 vCPUs (AMD EPYC).", "r²SCAN+rVV10 single point with independent-particle optics (60 atoms, 24 k-points, 303 bands, k·p interpolation between the k-points): 68 s on 16 vCPUs (AMD EPYC).", "r²SCAN+rVV10 single point with independent-particle optics (60 atoms, 24 k-points, 1 k-point for the optics, 84 empty bands): 49 s on 16 vCPUs (AMD EPYC).", "Together these used 51 vCPU-minutes."]}}